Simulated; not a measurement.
{"formula": "CsAgOsCl6", "space_group": "C2", "property": "Mössbauer parameters", "of": {"nucleus": "189Os"}, "method": {"name": "r²SCAN+rVV10", "program": "dft", "known_error": "These runs use the DFT code's usual PAW data, as the ground state did."}, "notes": ["The parameters are for atoms at rest. Velocities are for the γ ray of 36.2 keV. The coupling is eQVzz, for the ground level's tabulated quadrupole moment Q of +860 mb (Stone, IAEA, INDC(NDS)-0833, 2021).", "The hyperfine field rests on the calculated magnetic order, leaves out its orbital and dipolar parts, which can be as large, and isn't given as a value. It has hardly been tested at this nucleus, and may be several times off.", "The isomer shift is against a source of ¹⁸⁹Ir, from the density at the nucleus by a straight line that is fitted to the measured shifts of 5 sites. So few sites, none of them in an alloy, make the known error itself unsure, and three of them are complex ions, which we calculated in salts of our own choice. We haven't compared this nucleus's calculated couplings with measured ones.", "Spin–orbit coupling is left out, which can move the gradients at and beside Os. In our tests it moved some heavy elements' by next to nothing, and Bi's in Bi₂Se₃ by over half.", "The gradients are those of the magnetic state, whose order, uneven filling of the orbitals or slight distortion can give a site a gradient or an asymmetry that the structure's symmetry forbids.", "The gradient at Os depends on how its open d shell is filled, which spin–orbit coupling, left out here, can change. In our tests on four salts of Fe with nearly degenerate d orbitals, the splittings were mostly 1.6 to 3 times too large.", "The remaining notes are on the crystal's structure and ground state.", "Without a U, the gap in r²SCAN+rVV10 of a compound with moments on an open d shell can be several times too narrow.", "The magnetic orders were compared without spin–orbit coupling, which is strong on Os, and can change which is lowest.", "r²SCAN+rVV10 can choose the wrong magnetic order, or give one to a crystal that really has none."], "caution": "The crystal's structure or ground state is in some doubt; see the notes after the results.", "values": {"sites": {"Os": {"isomer_shift_mm_per_s": 0.99, "quadrupole_coupling_mm_per_s": 24.52, "Vzz_1e21_V_per_m2": 34.4, "asymmetry": 0.64, "Vzz_axis": "along b", "contact_hyperfine_field_T": null}}}, "structure": {"cell": {"a": 7.003, "b": 10.964, "c": 7.388, "beta": 92.65}, "sites": [["Cs", "2a", 0, 0, 0], ["Ag", "2b", 0, 0.6971, 0.5], ["Os", "2b", 0, 0.3334, 0.5], ["Cl", "4c", 0.1516, 0.4866, 0.6701], ["Cl", "4c", 0.1681, 0.1877, 0.6734], ["Cl", "4c", 0.2466, 0.3258, 0.294]], "relaxed_in": "r²SCAN+rVV10", "starting_structure": "a calculated one from the Alexandria database"}, "ground_state": {"method": "r²SCAN+rVV10", "program": "dft", "energy_above_hull_meV_per_atom": 81, "magnetic_order": "antiferromagnetic"}, "notes_on_the_results": {"notes": ["At Os the calculation gives a contact hyperfine field of size 50.7 T.", "By Löwdin's projections in the DFT code, Os's d orbitals hold 6.36 electrons, and dxy + dx²−y² − (dxz + dyz)/2 − dz² is +0.56, with z along the axis of Vzz. These counts move charge from anions to cations, so they compare only between sites with like neighbours, and to about 0.03 electron. A positive imbalance makes Vzz more positive, but uneven p orbitals, which aren't counted, often outweigh it.", "The remaining notes are on the crystal's structure and ground state.", "The crystal's relaxation began in space group P312 with 9 atoms in the primitive cell, and didn't keep that symmetry.", "The pattern of the opposed spins is in doubt, since the order that was lowest in rougher runs seems to lack a change of structure by which the ground state gained.", "Against the structure on which the magnetic orders were first compared, the lowest one's relaxation strains the crystal by up to 5.7% and shifts atoms by up to 0.31 Å."]}, "run_times": {"this_property": ["r²SCAN+rVV10 single point with electric field gradients (36 atoms, 48 k-points, spin-polarised): 3.8 min on 16 vCPUs (Intel Xeon).", "r²SCAN+rVV10 single point (36 atoms, 48 k-points, spin-polarised): 16 min on 16 vCPUs (Intel Xeon).", "Together these used 5.2 vCPU-hours."]}}